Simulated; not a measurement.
{"material": "HfO2 with La on 6.25% of the cation sites and compensating vacancies on 1.56% of the O sites, with the dopants in quasi-random arrangement 3, stress-free", "wanted": "its permittivity, stiffness and piezoelectric constants", "series": ["HfO2 with 2 La on cation sites and 1 anion vacancy, in a cell of 32 formula units, stress-free: the dopants' arrangement changes", "HfO2 with 2 X on cation sites and 1 anion vacancy, in a cell of 32 formula units, with the dopants in quasi-random arrangement 3, stress-free: the element X changes", "HfO2 with 2n La on cation sites and n anion vacancies, in a cell of 32 formula units, with the dopants in quasi-random arrangement 3, stress-free: the number n changes"], "method": "Plane-wave PAW DFT in our DFT code, at 0 K, in a neutral periodic cell of 32 formula units, Hf30La2O63, with a smooth cutoff centred at 570 eV (510 in HSE06). Structures were searched with the learned potential PET-MAD, and relaxed on the forces of r²SCAN+rVV10. The cations are in one fixed quasi-random arrangement. Vacancies and guest anions are on the lowest sites that a search of each stress-free phase found. The search for the tetragonal phase leans against forms in which Hf and Zr lose their eighth bond, so such a form can lie lower. The cell's edges are relaxed and its angles held, but for the monoclinic one. Values in r²SCAN, PBEsol, LDA and HSE06 are each relaxed again in that functional, on its own lattice. Gaps are between the last filled and the first empty level on four k-points that include Γ, after a search for lower electronic states. Optical permittivities and Born charges are by perturbation theory, on k-points that our DFT code refines. The ions' harmonic response, the stiffness and the Berry phases are by finite differences on the k-point (¼, ¼, ¼), and in HSE06 on those four points.", "definitions": "Permittivities are relative and at fixed strain, stiffnesses are at fixed field, and piezoelectric constants are the proper ones. All are those of one domain, with no part from moving walls, hopping defects or a change of phase. Axes 1, 2 and 3 are x, y and z, which lie along or near each cell's a, b and c. In the polar phase a is the long axis, and c points along the polarisation as counted from the fluorite structure. The tetragonal phase has a cell like the fluorite's, and its fourfold axis is that of its largest shift, which is usually a. d33f is along c, with the plane across it clamped. A mean is a third of the trace. The effective polar frequency is that at which one vibration with all the Born charges' strength would give the ions' part of the permittivity. The shifts are means along axis 3, for a field or a strain along it, and linearity is tested only there. Coordinations are Hoppe's effective ones.", "known_errors": ["Mean errors of r²SCAN+rVV10 against measurements at room temperature, with marks that were set beforehand: monoclinic and polar fluorites' static permittivity, 17% on 4 values (mark 25%); bulk yttria-stabilised zirconia's static permittivity, 21% on 4 values (mark 20%) and 44% on 1 change with doping, which misses; doped tetragonal and cubic films' static permittivity, 41% on 6 values (mark 25%), which misses; yttria-stabilised zirconia's optical permittivity, 9% on 1 value (mark 10%).", "For HfO2 and its alloys alone, the sizes were off by these amounts: static permittivity −31 to +145% (8 values).", "For ZrO2 and its alloys alone, the sizes were off by these amounts: static permittivity −11 to +27% (6 values); optical permittivity +9% (1 value).", "Laboratories differ by up to about half on these permittivities. Stiffnesses, piezoelectric constants, strained films and uncompensated vacancies weren't checked against measurements.", "Against denser k-meshes, in one or two doped cells, the semilocal permittivities, stiffnesses and e33 moved by 0.2% at most, and the shears' e by under 2%, but the one k-point splits tetragonal HfO2's two equal principal values by up to 6%.", "In 16 polar cells VASP, along our DFT code's patterns of shifts, differed on average by 2.9% in the ions' part of ε33, 3.7% in e33 and 0.6% in C33.", "In 3 doped hafnias, the standard deviation between two or three quasi-random arrangements was 0 to 2% in the monoclinic phase's mean static permittivity, 1 to 5% in the polar one's, 18 to 39% in the tetragonal one's and 7 to 43% in e33.", "In 5 doped zirconias, the standard deviation between two or three quasi-random arrangements was 0 to 1% in the monoclinic phase's mean static permittivity, 1 to 10% in the polar one's, 2 to 7% in the tetragonal one's and 3 to 32% in e33."], "doubts": ["Some of these results are doubtful; see the notes after them."], "phases": {"polar orthorhombic (Pca2₁)": {"mean_static_permittivity": {"r²SCAN+rVV10": 24.4, "r²SCAN": 25.8, "PBEsol": 26.5, "LDA": 25.7, "HSE06": 26.1}, "static_permittivity_11_22_33": {"r²SCAN+rVV10": [19.9, 25.7, 27.5], "r²SCAN": [20.7, 27.0, 29.8], "PBEsol": [21.3, 28.2, 30.1], "LDA": [20.2, 27.5, 29.3], "HSE06": [20.2, 26.6, 31.6]}, "mean_optical_permittivity": {"r²SCAN+rVV10": 4.7, "r²SCAN": 4.67, "PBEsol": 5.1, "LDA": 5.13, "HSE06": 4.37}, "e33_C_per_m2": {"r²SCAN+rVV10": -2.42, "r²SCAN": -2.45, "PBEsol": -2.57, "LDA": -3.04, "HSE06": -2.71}, "e31_C_per_m2": {"r²SCAN+rVV10": -1.72, "r²SCAN": -2.11, "PBEsol": -1.64, "LDA": -1.36, "HSE06": -2.01}, "e32_C_per_m2": {"r²SCAN+rVV10": -1.37, "r²SCAN": -1.45, "PBEsol": -1.41, "LDA": -1.44, "HSE06": -1.44}, "e15_C_per_m2": {"r²SCAN+rVV10": -0.25, "r²SCAN": -0.33, "PBEsol": -0.21, "LDA": -0.12, "HSE06": -0.26}, "e24_C_per_m2": {"r²SCAN+rVV10": 0.75, "r²SCAN": 0.74, "PBEsol": 0.84, "LDA": 0.96, "HSE06": 0.77}, "d33_pm_per_V": {"r²SCAN+rVV10": -6.2, "r²SCAN": -5.9, "PBEsol": -7.3, "LDA": -10.3, "HSE06": -7.3}, "d31_pm_per_V": {"r²SCAN+rVV10": -2.8, "r²SCAN": -5.0, "PBEsol": -2.4, "LDA": -0.3, "HSE06": -4.5}, "d32_pm_per_V": {"r²SCAN+rVV10": -0.4, "r²SCAN": -0.1, "PBEsol": -0.5, "LDA": -0.3, "HSE06": 0.1}, "d15_pm_per_V": {"r²SCAN+rVV10": -3.5, "r²SCAN": -5.9, "PBEsol": -3.3, "LDA": -1.3, "HSE06": -5.5}, "d24_pm_per_V": {"r²SCAN+rVV10": 8.8, "r²SCAN": 8.7, "PBEsol": 10.7, "LDA": 12.1, "HSE06": 9.3}, "d33f_pm_per_V": {"r²SCAN+rVV10": -7.14, "r²SCAN": -7.27, "PBEsol": -8.13, "LDA": -10.2, "HSE06": -8.29}, "C11_C22_C33_GPa": {"r²SCAN+rVV10": [349, 389, 347], "r²SCAN": [317, 384, 349], "PBEsol": [333, 371, 331], "LDA": [372, 390, 330], "HSE06": [304, 389, 353]}, "C23_C13_C12_GPa": {"r²SCAN+rVV10": [132, 111, 146], "r²SCAN": [128, 97, 132], "PBEsol": [127, 111, 141], "LDA": [134, 127, 159], "HSE06": [126, 92, 126]}, "C44_C55_C66_GPa": {"r²SCAN+rVV10": [85, 71, 120], "r²SCAN": [81, 58, 113], "PBEsol": [77, 61, 112], "LDA": [80, 67, 120], "HSE06": [79, 50, 110]}, "Hill_bulk_and_shear_moduli_GPa": {"r²SCAN+rVV10": [206, 99], "r²SCAN": [194, 92], "PBEsol": [198, 91], "LDA": [211, 95], "HSE06": [190, 89]}, "gap_eV": {"r²SCAN+rVV10": 4.19, "r²SCAN": 4.26, "PBEsol": 3.69, "LDA": 3.63, "HSE06": 5.39}, "lattice_constants_A": {"r²SCAN+rVV10": [5.27, 5.068, 5.085], "r²SCAN": [5.289, 5.079, 5.103], "PBEsol": [5.265, 5.066, 5.083], "LDA": [5.216, 5.026, 5.038], "HSE06": [5.288, 5.081, 5.107]}, "what_explains_them_in_r²SCAN+rVV10": {"volume_per_cation_site_A3": 33.95, "density_g_per_cm3": 10.149, "by_element": {"La": {"coordination": 6.4, "bond_A": 2.379, "bader_charge_e": 2.14, "mean_born_charge_e": 4.32, "shift_against_O_pm_per_MV_per_cm": 1.39, "shift_against_O_pm_per_percent_of_strain": -2.3}, "Hf": {"coordination": 6.5, "bond_A": 2.126, "bader_charge_e": 2.73, "mean_born_charge_e": 5.2, "shift_against_O_pm_per_MV_per_cm": 0.99, "shift_against_O_pm_per_percent_of_strain": -1.58}, "O": {"coordination": 3.3, "bond_A": 2.131, "bader_charge_e": -1.37, "mean_born_charge_e": -2.61}}, "largest_shear_stress_that_the_held_shape_leaves_GPa": 0.8, "anions'_mean_polar_shift_A": 0.252, "vacancies'_and_guest_anions'_sites": [{"what": "anion vacancy", "bonded_sites": ["Hf", "Hf", "Hf", "La"], "nearest_dopant_A": 2.2}], "effective_polar_frequency_per_cm": 279, "ions'_part_of_the_permittivity_33": {"linear": 22.8, "between fields of ±1 MV/cm": 23.1}, "with_the_ions_clamped": {"e33_C_per_m2": 0.58, "C33_GPa": 435}, "ions'_part_of_e33_C_per_m2": {"linear": -3.0, "between strains of ±0.5%": -3.01}}}, "tetragonal (P4₂/nmc)": {"mean_static_permittivity": {"r²SCAN+rVV10": 39.1, "r²SCAN": 34.1, "PBEsol": 41.9, "LDA": 42.9, "HSE06": 32.4}, "static_permittivity's_principal_values": {"r²SCAN+rVV10": [21.4, 32.2, 63.6], "r²SCAN": [21.3, 31.0, 50.1], "PBEsol": [21.7, 37.4, 66.6], "LDA": [21.8, 45.2, 61.7], "HSE06": [20.5, 29.0, 47.9]}, "mean_optical_permittivity": {"r²SCAN+rVV10": 4.7, "r²SCAN": 4.67, "PBEsol": 5.1, "LDA": 5.14, "HSE06": 4.39}, "gap_eV": {"r²SCAN+rVV10": 4.78, "r²SCAN": 4.78, "PBEsol": 4.26, "LDA": 4.24, "HSE06": 5.96}, "lattice_constants_A": {"r²SCAN+rVV10": [5.209, 5.101, 5.085], "r²SCAN": [5.236, 5.115, 5.101], "PBEsol": [5.202, 5.099, 5.084], "LDA": [5.143, 5.054, 5.042], "HSE06": [5.23, 5.115, 5.103]}, "share_of_Hf_and_Zr_with_eight_bonds_of_those_that_vacancies_allow": {"r²SCAN+rVV10": 0.42, "r²SCAN": 0.34, "PBEsol": 0.42, "LDA": 0.5, "HSE06": 0.34}, "no_value": {"r²SCAN+rVV10": "It's unstable against some strain, so nothing that rests on its stiffness is given."}, "what_explains_them_in_r²SCAN+rVV10": {"volume_per_cation_site_A3": 33.79, "density_g_per_cm3": 10.199, "by_element": {"La": {"coordination": 7.4, "bond_A": 2.428, "bader_charge_e": 2.15, "mean_born_charge_e": 4.25, "shift_against_O_pm_per_MV_per_cm": 9.27}, "Hf": {"coordination": 6.5, "bond_A": 2.128, "bader_charge_e": 2.73, "mean_born_charge_e": 5.22, "shift_against_O_pm_per_MV_per_cm": 9.83}, "O": {"coordination": 3.3, "bond_A": 2.137, "bader_charge_e": -1.37, "mean_born_charge_e": -2.62}}, "largest_shear_stress_that_the_held_shape_leaves_GPa": 1.3, "anions'_mean_tetragonal_shift_along_a_b_c_A": [0.24, 0.03, 0.05], "vacancies'_and_guest_anions'_sites": [{"what": "anion vacancy", "bonded_sites": ["Hf", "Hf", "Hf", "La"], "nearest_dopant_A": 2.1}], "effective_polar_frequency_per_cm": 210, "ions'_part_of_the_permittivity_33": {"linear": 49.6, "between fields of ±1 MV/cm": 216.9}}}, "monoclinic (P2₁/c)": {"mean_static_permittivity": {"r²SCAN+rVV10": 18.1, "r²SCAN": 18.6, "PBEsol": 19.1, "LDA": 18.2, "HSE06": 17.9}, "static_permittivity's_principal_values": {"r²SCAN+rVV10": [15.2, 19.1, 20.1], "r²SCAN": [15.6, 19.5, 20.7], "PBEsol": [16.0, 19.9, 21.3], "LDA": [15.1, 19.0, 20.3], "HSE06": [15.4, 18.6, 19.8]}, "mean_optical_permittivity": {"r²SCAN+rVV10": 4.57, "r²SCAN": 4.53, "PBEsol": 4.94, "LDA": 4.97, "HSE06": 4.24}, "Hill_bulk_and_shear_moduli_GPa": {"r²SCAN+rVV10": [166, 95]}, "gap_eV": {"r²SCAN+rVV10": 4.05, "r²SCAN": 4.08, "PBEsol": 3.55, "LDA": 3.51, "HSE06": 5.17}, "lattice_constants_A": {"r²SCAN+rVV10": [5.277, 5.124, 5.219], "r²SCAN": [5.321, 5.151, 5.216], "PBEsol": [5.295, 5.134, 5.208], "LDA": [5.232, 5.084, 5.174], "HSE06": [5.335, 5.166, 5.206]}, "what_explains_them_in_r²SCAN+rVV10": {"angles_deg": [90.0, 90.0, 98.8], "volume_per_cation_site_A3": 34.87, "density_g_per_cm3": 9.883, "by_element": {"La": {"coordination": 6.2, "bond_A": 2.354, "bader_charge_e": 2.13, "mean_born_charge_e": 4.3, "shift_against_O_pm_per_MV_per_cm": 0.67}, "Hf": {"coordination": 6.6, "bond_A": 2.126, "bader_charge_e": 2.72, "mean_born_charge_e": 5.12, "shift_against_O_pm_per_MV_per_cm": 0.54}, "O": {"coordination": 3.4, "bond_A": 2.133, "bader_charge_e": -1.36, "mean_born_charge_e": -2.57}}, "largest_shear_stress_that_the_held_shape_leaves_GPa": 0.9, "vacancies'_and_guest_anions'_sites": [{"what": "anion vacancy", "bonded_sites": ["Hf", "Hf", "La"], "nearest_dopant_A": 2.1}], "effective_polar_frequency_per_cm": 330, "ions'_part_of_the_permittivity_33": {"linear": 14.4, "between fields of ±1 MV/cm": 14.4}}}}, "changes": {"from": "HfO2 with La on 6.25% of the cation sites and compensating vacancies on 1.56% of the O sites, stress-free", "the polar phase's mean static permittivity": {"r²SCAN+rVV10": 2.4, "r²SCAN": 3.0, "PBEsol": 3.2, "LDA": 3.7, "HSE06": 4.1, "methods_agree_on_the_sign": "yes"}, "the polar phase's e33, in C/m²": {"r²SCAN+rVV10": -0.96, "r²SCAN": -1.1, "PBEsol": -1.17, "LDA": -1.5, "HSE06": -1.34, "methods_agree_on_the_sign": "yes"}, "the polar phase's d33 with its plane clamped, in pm/V": {"r²SCAN+rVV10": -3.21, "r²SCAN": -3.65, "PBEsol": -4.2, "LDA": -6.04, "HSE06": -4.67, "methods_agree_on_the_sign": "yes"}, "the tetragonal phase's mean static permittivity": {"r²SCAN+rVV10": -0.3, "r²SCAN": 0.3, "PBEsol": 3.0, "LDA": 9.0, "HSE06": -2.0, "methods_agree_on_the_sign": "no", "note": "In at least one method the other case's tetragonal cell is far from its pure phase."}, "the monoclinic phase's mean static permittivity": {"r²SCAN+rVV10": 0.0, "r²SCAN": 0.1, "PBEsol": 0.1, "LDA": 0.1, "HSE06": 0.0, "methods_agree_on_the_sign": "too close to tell"}}, "r²SCAN+rVV10_structure_of_the_polar_phase": {"cell_A": [[10.54, 0.0, 0.0], [0.0, 10.135, 0.0], [0.0, 0.0, 10.17]], "fractional_positions": {"La": "0.9950 0.9941 0.0052; 0.7491 0.7538 0.4850", "Hf": "0.9903 0.0059 0.5087; 0.0173 0.7531 0.7524; 0.0214 0.7412 0.2399; 0.9835 0.4878 0.0018; 0.9834 0.4848 0.5094; 0.0165 0.2578 0.7561; 0.0129 0.2565 0.2614; 0.7641 0.9888 0.7485; 0.7468 0.0113 0.2327; 0.7297 0.7524 0.0002; 0.7662 0.4881 0.7547; 0.7649 0.4874 0.2498; 0.7267 0.2639 0.9989; 0.7315 0.2588 0.5046; 0.4874 0.9925 0.9948; 0.4816 0.9901 0.5010; 0.5174 0.7588 0.7468; 0.5116 0.7574 0.2430; 0.4806 0.4922 0.9970; 0.4819 0.4943 0.5027; 0.5145 0.2565 0.7480; 0.5140 0.2644 0.2539; 0.2674 0.9886 0.7515; 0.2722 0.0012 0.2433; 0.2418 0.7556 0.9969; 0.2262 0.7571 0.4995; 0.2667 0.4920 0.7494; 0.2670 0.4899 0.2536; 0.2336 0.2651 0.0044; 0.2370 0.2585 0.5053", "O": "0.8611 0.8454 0.8760; 0.8971 0.8668 0.6278; 0.8677 0.8511 0.1775; 0.9344 0.5854 0.8234; 0.8219 0.5719 0.5838; 0.9201 0.6001 0.3387; 0.8199 0.5888 0.0726; 0.8653 0.3540 0.8815; 0.8843 0.3438 0.6305; 0.8657 0.3569 0.3812; 0.8824 0.3549 0.1315; 0.9242 0.0934 0.8025; 0.8113 0.0849 0.5615; 0.9216 0.0822 0.3243; 0.8068 0.1004 0.0715; 0.6171 0.8915 0.8717; 0.6248 0.9026 0.6255; 0.6065 0.9016 0.3610; 0.6322 0.8945 0.1141; 0.6812 0.6542 0.8228; 0.5647 0.6540 0.5757; 0.6740 0.6564 0.2903; 0.5599 0.6619 0.0600; 0.6117 0.3910 0.8765; 0.6335 0.3913 0.6292; 0.6152 0.4013 0.3779; 0.6297 0.3974 0.1253; 0.6782 0.1569 0.8239; 0.5642 0.1609 0.5692; 0.6790 0.1720 0.3238; 0.5664 0.1571 0.0805; 0.3709 0.8549 0.8730; 0.3820 0.8524 0.6225; 0.3502 0.8631 0.3728; 0.3902 0.8611 0.1198; 0.4311 0.5907 0.8212; 0.3130 0.5901 0.5705; 0.4297 0.5944 0.3248; 0.3177 0.5911 0.0764; 0.3644 0.3559 0.8741; 0.3840 0.3569 0.6248; 0.3643 0.3549 0.3756; 0.3817 0.3563 0.1253; 0.4314 0.0912 0.8211; 0.3196 0.0934 0.5778; 0.4306 0.0975 0.3228; 0.3190 0.0930 0.0695; 0.1288 0.8803 0.8676; 0.1393 0.8975 0.6220; 0.0705 0.8667 0.3876; 0.1509 0.8761 0.1401; 0.1840 0.6520 0.8228; 0.0656 0.6543 0.5788; 0.1793 0.6496 0.3259; 0.0656 0.6624 0.0594; 0.1165 0.3904 0.8807; 0.1342 0.3923 0.6301; 0.1155 0.3879 0.3803; 0.1308 0.4070 0.1310; 0.1757 0.1492 0.8370; 0.0728 0.1636 0.5810; 0.1724 0.1429 0.3414; 0.0809 0.1751 0.0957"}}, "notes_on_the_results": {"doubts": ["In every method the tetragonal cell has distorted with the cell's own period, and only 34 to 50% of the Hf and Zr that could have eight bonds keep them. That can halve its permittivity.", "In r²SCAN+rVV10 the tetragonal cell would deform if it were wholly free, so its permittivity is only that of a held cell. The other methods weren't tested for that.", "The tetragonal phase's ions don't respond linearly to fields of ±1 MV/cm in r²SCAN+rVV10, so its linear values may hold only for much smaller ones."]}, "run_times": ["one phase's search with PET-MAD, and its r²SCAN+rVV10 relaxations in our DFT code, 3 runs (95 atoms): 880 to 1,547 s each on 4 vCPUs (AMD EPYC).", "one phase's search with PET-MAD, and its r²SCAN+rVV10 relaxations in our DFT code, 3 runs (95 atoms): 1,776 to 7,263 s each on 8 vCPUs (Intel Xeon).", "r²SCAN+rVV10 relaxations and responses to fields and strains, for 3 phases, in our DFT code (95 atoms): 6,138 s on 8 vCPUs (AMD EPYC).", "the phases relaxed again in r²SCAN, in our DFT code, with steps from PET-MAD (95 atoms): 258 s on 4 vCPUs (AMD EPYC).", "r²SCAN relaxations and responses to fields and strains, for 3 phases, in our DFT code (95 atoms): 2,565 s on 8 vCPUs (AMD EPYC).", "the phases relaxed again in PBEsol, in our DFT code, with steps from PET-MAD (95 atoms): 229 s on 4 vCPUs (AMD EPYC).", "PBEsol relaxations and responses to fields and strains, for 3 phases, in our DFT code (95 atoms): 2,122 s on 8 vCPUs (AMD EPYC).", "the phases relaxed again in LDA, in our DFT code, with steps from PET-MAD (95 atoms): 250 s on 4 vCPUs (AMD EPYC).", "LDA relaxations and responses to fields and strains, for 3 phases, in our DFT code (95 atoms): 1,758 s on 8 vCPUs (AMD EPYC).", "HSE06 relaxations and responses to fields and strains, for 3 phases, in our DFT code (95 atoms): 550 s on one H100."]}